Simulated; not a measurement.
{"formula": "LiVO3", "space_group": "C2/c", "property": "phonon spectrum", "method": {"name": "harmonic phonons by finite displacements in r²SCAN", "program": "Our DFT code for the forces and phonopy 4.13 for the interpolation, with our own scripts for the force constants and sums", "known_error": "In our tests of r²SCAN, 11 of 136 crystals with a measured structure had an imaginary mode, and in 7 crystals whose lowest mode was at 20i to 73i cm⁻¹, VASP's lay within 9 cm⁻¹ of it."}, "notes": ["The force constants are from frozen waves at 6 distinct wavevectors, on a superlattice that is at least 11 Å across.", "The LO–TO splitting is from Born charges and ε∞ found by perturbation theory in our DFT code with r²SCAN.", "The optical frequencies at Γ are without the shift of the longitudinal modes.", "The zone's boundary is listed only where a wave doubles the cell.", "The dispersion's lines are in the reciprocal axes of the conventional cell, and run from Γ up to the wave that doubles the primitive cell. A point with * is interpolated, which is least sure for the lowest branches, and can make a real mode imaginary. At ζ = 0 the longitudinal modes have their shift for that direction.", "A negative frequency is an imaginary one.", "Wavevectors q are in the reciprocal axes of the conventional cell.", "The remaining notes are on the crystal's structure and ground state.", "In a chromate or an alkali metal's vanadate, the gap in r²SCAN can be too wide, as four were by 15 to 23% in our tests."], "caution": "Some of these results are doubtful; see the notes after them.", "values": {"has_imaginary_modes": true, "most_imaginary_frequency_cm-1": -47, "most_imaginary_at": "q = (1, 0, 0)", "highest_frequency_cm-1": 1048, "optical_frequencies_at_gamma_cm-1": [-35, 94, 104, 115, 117, 127, 128, 134, 141, 150, 153, 176, 185, 188, 206, 218, 226, 228, 237, 238, 244, 275, 276, 296, 313, 324, 324, 334, 340, 347, 351, 355, 364, 365, 368, 380, 384, 400, 403, 409, 417, 499, 542, 575, 581, 675, 680, 815, 833, 914, 918, 921, 931, 975, 985, 989, 1007], "highest_longitudinal_frequency_at_gamma_cm-1": 1042, "frequencies_at_zone_boundary_cm-1": {"q = (1, 0, 0)": [-47, 60, 67, 75, 99, 118, 122, 122, 129, 131, 144, 145, 146, 151, 180, 182, 195, 203, 217, 220, 224, 238, 251, 260, 265, 272, 305, 312, 320, 325, 330, 345, 352, 354, 356, 371, 376, 392, 392, 395, 402, 404, 409, 434, 534, 558, 560, 593, 677, 678, 831, 871, 898, 906, 913, 956, 970, 992, 993, 1048], "q = (1, 0, 1/2)": [-25, -25, 94, 94, 101, 101, 129, 129, 140, 140, 149, 149, 184, 184, 188, 188, 202, 202, 219, 219, 229, 229, 256, 256, 275, 275, 285, 285, 311, 311, 334, 334, 352, 352, 360, 360, 379, 379, 390, 390, 397, 397, 420, 420, 522, 522, 564, 564, 794, 794, 811, 811, 903, 903, 961, 961, 964, 964, 1016, 1016], "q = (1/2, 1/2, 1/2)": [34, 51, 74, 81, 90, 101, 106, 121, 128, 146, 152, 159, 183, 183, 187, 204, 205, 211, 212, 217, 227, 245, 247, 258, 265, 278, 281, 285, 304, 320, 329, 339, 347, 353, 357, 362, 370, 372, 386, 390, 394, 400, 411, 416, 529, 530, 560, 564, 776, 799, 809, 816, 913, 921, 946, 953, 983, 985, 996, 1005], "q = (1/2, 1/2, 0)": [43, 55, 70, 74, 76, 95, 121, 124, 130, 137, 141, 146, 147, 149, 175, 177, 191, 208, 217, 224, 226, 230, 249, 264, 268, 271, 305, 311, 322, 328, 329, 332, 344, 355, 364, 367, 369, 377, 387, 393, 398, 408, 412, 448, 508, 536, 568, 588, 676, 679, 838, 849, 913, 915, 945, 948, 971, 985, 1008, 1036], "q = (0, 0, 1/2)": [69, 69, 86, 86, 92, 92, 119, 119, 130, 130, 134, 134, 171, 171, 182, 182, 208, 208, 216, 216, 233, 233, 253, 253, 280, 280, 289, 289, 326, 326, 332, 332, 343, 343, 355, 355, 367, 367, 385, 385, 399, 399, 414, 414, 537, 537, 557, 557, 767, 767, 853, 853, 928, 928, 939, 939, 972, 972, 998, 998]}, "dispersion_cm-1": {"(ζ, 0, 0)": {"ζ = 0": [-35, 0, 0, 0, 94, 115, 117, 123, 128, 134, 141, 147, 153, 154, 176, 185, 188, 206, 218, 226, 229, 237, 238, 244, 276, 279, 296, 313, 323, 325, 334, 340, 351, 355, 364, 365, 368, 370, 380, 384, 400, 409, 417, 483, 509, 542, 575, 581, 675, 680, 815, 833, 918, 921, 931, 975, 985, 989, 990, 1025], "ζ = 1/2*": [-37, 48, 56, 84, 91, 104, 106, 121, 131, 133, 139, 145, 149, 155, 179, 186, 194, 204, 219, 222, 230, 235, 241, 260, 271, 274, 300, 314, 318, 325, 327, 342, 348, 357, 359, 365, 374, 382, 384, 391, 401, 407, 413, 456, 521, 551, 566, 589, 676, 679, 822, 850, 914, 914, 921, 963, 977, 990, 992, 1039], "ζ = 1": [-47, 60, 67, 75, 99, 118, 122, 122, 129, 131, 144, 145, 146, 151, 180, 182, 195, 203, 217, 220, 224, 238, 251, 260, 265, 272, 305, 312, 320, 325, 330, 345, 352, 354, 356, 371, 376, 392, 392, 395, 402, 404, 409, 434, 534, 558, 560, 593, 677, 678, 831, 871, 898, 906, 913, 956, 970, 992, 993, 1048]}, "(0, ζ, 0)": {"ζ = 0": [-35, 0, 0, 0, 94, 104, 115, 122, 127, 128, 134, 141, 150, 153, 176, 185, 188, 206, 218, 226, 228, 238, 244, 244, 275, 276, 296, 320, 323, 324, 334, 347, 351, 353, 364, 365, 368, 369, 380, 384, 403, 409, 417, 434, 499, 542, 575, 581, 675, 680, 833, 873, 914, 918, 921, 931, 985, 989, 1007, 1042], "ζ = 1/2*": [31, 54, 56, 64, 89, 96, 115, 127, 132, 135, 139, 139, 141, 155, 176, 177, 203, 208, 218, 218, 223, 234, 244, 253, 273, 275, 301, 309, 324, 326, 329, 335, 348, 359, 361, 368, 372, 378, 383, 389, 408, 410, 422, 423, 514, 538, 568, 588, 676, 679, 833, 872, 907, 914, 917, 963, 970, 992, 994, 1047], "ζ = 1": [-47, 60, 67, 75, 99, 118, 122, 122, 129, 131, 144, 145, 146, 151, 180, 182, 195, 203, 217, 220, 224, 238, 251, 260, 265, 272, 305, 312, 320, 325, 330, 345, 352, 354, 356, 371, 376, 392, 392, 395, 402, 404, 409, 434, 534, 558, 560, 593, 677, 678, 831, 871, 898, 906, 913, 956, 970, 992, 993, 1048]}, "(0, 0, ζ)": {"ζ = 0": [-35, 0, 0, 0, 94, 115, 117, 125, 128, 134, 141, 148, 153, 176, 182, 188, 191, 206, 218, 226, 229, 237, 238, 244, 276, 278, 296, 313, 323, 333, 334, 340, 351, 354, 355, 364, 365, 368, 380, 384, 400, 403, 409, 417, 499, 542, 575, 581, 680, 815, 833, 872, 918, 921, 931, 945, 975, 985, 989, 1007], "ζ = 1/12*": [-36, 12, 14, 32, 94, 114, 116, 126, 129, 135, 141, 150, 152, 174, 185, 189, 190, 203, 216, 225, 230, 238, 240, 248, 273, 278, 295, 313, 324, 333, 335, 339, 347, 356, 357, 363, 366, 369, 378, 383, 401, 403, 408, 417, 501, 542, 572, 581, 684, 815, 834, 871, 918, 921, 932, 944, 974, 985, 988, 1007], "ζ = 1/4*": [-25, 39, 44, 84, 97, 105, 116, 122, 130, 136, 151, 151, 158, 172, 181, 184, 194, 195, 211, 222, 239, 239, 251, 258, 261, 268, 294, 312, 325, 327, 332, 342, 344, 347, 361, 364, 365, 372, 373, 380, 402, 403, 406, 417, 513, 544, 558, 576, 710, 806, 839, 866, 919, 927, 937, 939, 972, 982, 989, 1004], "ζ = 1/2": [69, 69, 86, 86, 92, 92, 119, 119, 130, 130, 134, 134, 171, 171, 182, 182, 208, 208, 216, 216, 233, 233, 253, 253, 280, 280, 289, 289, 326, 326, 332, 332, 343, 343, 355, 355, 367, 367, 385, 385, 399, 399, 414, 414, 537, 537, 557, 557, 767, 767, 853, 853, 928, 928, 939, 939, 972, 972, 998, 998]}}, "density_of_states": {"bin_width_cm-1": 100, "percent_of_modes": [7, 20, 17, 22, 6, 7, 1, 2, 3, 11, 2], "percent_imaginary": 1.0}, "mean_frequency_cm-1": null, "zero_point_energy_meV_per_atom": null, "vibrational_entropy_J_per_K_mol_atoms": null, "isochoric_heat_capacity_J_per_K_mol_atoms": null}, "structure": {"cell": {"a": 10.228, "b": 8.348, "c": 5.838, "beta": 111.24}, "sites": [["Li", "4e", 0, 0.0794, 0.25], ["Li", "4e", 0, 0.7214, 0.25], ["V", "8f", 0.2149, 0.4047, 0.2357], ["O", "8f", 0.1119, 0.1116, 0.6635], ["O", "8f", 0.1475, 0.4707, 0.9224], ["O", "8f", 0.1478, 0.2266, 0.221]], "relaxed_in": "r²SCAN", "starting_structure": "a calculated one from the Materials Project"}, "ground_state": {"method": "r²SCAN", "program": "our DFT code", "energy_above_hull_meV_per_atom": 0, "magnetic_order": "none"}, "notes_on_the_results": {"notes": ["There are imaginary modes at 3 of the 6 wavevectors that were calculated. The lowest calculated mode is 47i cm⁻¹ at the zone-boundary point q = (1, 0, 0). It has 57% of its kinetic energy on O, 32% on V and 11% on Li. Li moves furthest. So the crystal would distort at 0 K, unless zero-point motion prevents it. Heat can make such a structure stable, which harmonic phonons can't show.", "The sums over the modes don't count as values, since they need every mode to be real. With every imaginary mode, which is 1.0% of all, taken as a real one of the same size, the sums over the zone give a mean frequency of 397 cm⁻¹, a zero-point energy of 73.8 meV per atom, and at 298 K an entropy of 20.1 and a heat capacity of 18.3 J/(K·mol of atoms). The lowest gap in the spectrum runs from 479 to 499 cm⁻¹."]}, "run_times": {"this_property": ["Our DFT code, r²SCAN single point (20 atoms, 96 k-points): 15 s on 4 vCPUs (AMD EPYC).", "Our DFT code, r²SCAN single point, 140 runs: from 9 s (20 atoms, 96 k-points) to 29 s (40 atoms, 48 k-points) on 16 vCPUs (AMD EPYC), summing to 46 min.", "Our DFT code, r²SCAN DFPT permittivity and Born charges with their ground state (20 atoms, 36 k-points, further k-points of its own for the field's response): 11 s on 16 vCPUs (AMD EPYC).", "phonopy, phonon spectrum and thermal properties from given force constants (20 atoms): 9 s on 4 vCPUs (AMD EPYC).", "phonopy, phonon density of states from given force constants (20 atoms): 5 s on 4 vCPUs (AMD EPYC).", "phonopy, phonon dispersion from given force constants (20 atoms): 3 s on 4 vCPUs (AMD EPYC).", "Together these used 12 vCPU-hours."]}}